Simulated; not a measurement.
{"formula": "ZrMnNiSi2", "space_group": "I-4m2", "property": "orbital make-up of the electronic states", "method": {"name": "r²SCAN, with Löwdin's projections of the states", "program": "our DFT code", "known_error": "In our tests on 61 crystals, our DFT code and VASP agreed within 0.05 eV on a centre and 1 point on a share nine times in ten, but another choice of orbitals often changes a share by 10 to 60% of itself, and typically moves a centre by 0.1 eV, or by 0.3 for an early metal's d and 0.7 for a metal's p."}, "notes": ["Our DFT code projects the states on free atoms' orbitals, made orthogonal by Löwdin's method, and our own script averages over energy, so counts and shares are approximate.", "A shell's centre is the mean energy of the middle 80% of its filled states, over all its element's atoms, and its marks are the means around their 10% and 90% points. Its count includes its share of the bonds, so a formally empty shell has one too.", "Energies are from the Fermi level, and states are counted down to −12 eV, or −17 for Zr 4d and Si 3p. A shell may have gaps between its marks, so its centre is a mean and needn't be a level. Weight in a distant band can pull a mark far out, and the centre too.", "Densities of states are of both spins, and are converged to about 5%, except beside narrow peaks and in dips. Those at the Fermi level are averaged over about 0.1 eV, so beside a steep edge they take in its tail.", "The rest of the states lies in shells that aren't named, such as most elements' outer s, or in no orbital, as between the atoms. Most metals' empty p shells aren't projected on, so their neighbours' counts and shares take in part of that weight.", "The remaining notes are on the crystal's structure and ground state.", "r²SCAN can give a metal moments that are too large, or that the real one lacks, and can choose the wrong order."], "caution": "The crystal's structure or ground state is in some doubt; see the notes after the results.", "structure": {"cell": {"a": 3.743, "c": 10.174}, "sites": [["Zr", "2a", 0, 0, 0], ["Mn", "2c", 0, 0.5, 0.25], ["Ni", "2d", 0, 0.5, 0.75], ["Si", "4e", 0, 0, 0.3865]], "relaxed_in": "r²SCAN", "starting_structure": "a calculated one from the Open Quantum Materials Database"}, "values": {"filled_shells": {"Zr 4d": {"electrons_per_atom": 3.2, "centre_eV": -2.65, "lower_mark_eV": -7.1, "upper_mark_eV": -0.4}, "Mn 3d": {"electrons_per_atom": 5.9, "centre_eV": -2.57, "lower_mark_eV": -4.7, "upper_mark_eV": -0.6}, "Ni 3d": {"electrons_per_atom": 8.9, "centre_eV": -2.54, "lower_mark_eV": -4.1, "upper_mark_eV": -1.1}, "Si 3p": {"electrons_per_atom": 3.1, "centre_eV": -4.06, "lower_mark_eV": -7.1, "upper_mark_eV": -1.5}}, "states_at_the_fermi_level_per_eV_per_atom": 0.55, "mean_states_per_eV_per_atom_in_ranges_from_the_fermi_level": {"−1.5 to 0 eV": 0.62, "−0.3 to 0 eV": 0.81, "0 to 0.3 eV": 0.6, "0 to 1.5 eV": 0.54}, "shares_at_the_fermi_level_percent": {"Mn 3d": 32, "Zr 4d": 29, "Ni 3d": 22, "Si 3p": 11, "the rest": 7}, "states_at_the_fermi_level_per_eV_per_atom_of_its_element": {"Zr 4d": 0.8, "Mn 3d": 0.88, "Ni 3d": 0.6, "Si 3p": 0.15}}, "ground_state": {"method": "r²SCAN", "program": "our DFT code", "energy_above_hull_meV_per_atom": 74, "magnetic_order": "antiferromagnetic"}, "notes_on_the_results": {"notes": ["Within 1.5 eV of the Fermi level the density of states, per eV and atom and averaged over about 0.1 eV, is highest (0.98) at −0.15 eV. It stays above half of that from −0.28 to +0.33 eV. Within 1.5 eV of the Fermi level it is lowest (0.37) at −0.80 eV.", "The remaining notes are on the crystal's structure and ground state.", "In its magnetic order, a distortion strains the crystal by up to 0.8% and shifts atoms by up to 0.03 Å, which is averaged out in the structure that is given."]}, "run_times": {"this_property": ["Our DFT code, r²SCAN single point with density of states (10 atoms, 500 k-points, 3,610-point k-mesh for the density of states, spin-polarised): 1.8 min on 16 vCPUs (AMD EPYC)."]}}